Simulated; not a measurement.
{"formula": "HfZrO4", "space_group": "Cmmm", "property": "point defect", "of": {"defect": "Hf on Zr's site"}, "method": {"name": "r²SCAN supercell at one k-point, searched from several starting structures in PBEsol, relaxed in VASP, given its energies by single points in our DFT code, corrected for its size, and set against HSE06's band edges, with VASP's changes of energy in a larger supercell of 144 atoms", "program": "VASP 6.6.1 for the supercells' structures, with our DFT code for their energies, our DFT code for the band edges and the permittivity, and pydefect 0.10.1 for the correction", "known_error": "This sort of defect wasn't checked systematically, but donors' levels deeper than 0.1 eV were 0.4 eV from measured ones on average, and anion vacancies' 0.6 eV; formation energies were 0.5 eV off for Schottky and Frenkel pairs, nearly all in halides, and a like calculation of neutral oxygen vacancies was 0.8 eV off; those tests had no larger supercell. All those tests but the oxygen vacancies' had VASP's energies for the supercells, and not our DFT code's. The cells weren't relaxed again in our DFT code, which would usually change the energies only slightly."}, "notes": ["Charges from +2 to −2 were calculated, in a supercell of 72 atoms whose images lie 9.7 Å apart. There, at one mean-value k-point, away from Γ, VASP relaxed 20 defect structures with PBEsol, and then, with r²SCAN, the best at each charge that the defect held. A relaxation stops, often at its first step in the second functional, once it is predicted to gain under 4 meV more in the first or 8 meV in the second, and that gain is counted. One that runs out of steps may have up to 50 meV left. The size correction (after Kumagai and Oba) uses a static permittivity of 27 to 32 by axis.", "Where Hf has a partly filled d or f shell, its levels are less sure, since r²SCAN misplaces such a shell.", "An electron that might trap itself beside it wasn't sought. Only the nearest neighbours are listed, so longer bonds may be left out. HSE06 often makes so wide a gap too narrow, by a few tenths of an eV or, in the widest, by over 2 eV, so levels may lie further from one edge or both than is given, and one just inside the true gap may be missed. The edges' error also passes into the formation energies of charged states, and of those with a shallow or localised carrier.", "The remaining notes are on the crystal's structure and ground state.", "The gap in r²SCAN is typically 20 to 30% too narrow, by our tests."], "caution": "Some of these results are doubtful; see the notes after them.", "structure": {"cell": {"a": 6.856, "b": 6.871, "c": 3.238}, "sites": [["Hf", "2a", 0, 0, 0], ["Zr", "2c", 0.5, 0, 0.5], ["O", "4g", 0.3043, 0, 0], ["O", "4j", 0, 0.1935, 0.5]], "relaxed_in": "r²SCAN", "starting_structure": "a calculated one from the Materials Project"}, "values": {"host_band_gap_eV": 5.3, "stable_charges": [0], "transition_levels": [], "formation_energy_with_fermi_level_at_valence_band_top_eV": {"0": -0.07}, "formation_energy_with_fermi_level_in_mid_gap_eV": -0.07, "growth_for_these_energies": {"favours_the_defect": "most", "chemical_potentials_from_elements_at_0_K_eV": {"Hf": -9.21, "Zr": -9.03}, "in_equilibrium_with": ["the phases into which the crystal would decompose, in its place", "solid HfO₂ from the Materials Project"]}}, "ground_state": {"method": "r²SCAN", "program": "our DFT code", "energy_above_hull_meV_per_atom": 52, "magnetic_order": "none"}, "notes_on_the_results": {"notes": ["Aligned by the mean electrostatic potential, HSE06's valence-band top lies 0.70 eV below r²SCAN's, and its conduction-band bottom 0.43 eV above r²SCAN's, whose gap is 4.17 eV with the supercell's settings. These values leave out spin–orbit coupling, which hardly changes the ground state's gap. Unless it is said below, a deep level stays put while those edges move, so its depth changes by that edge's shift.", "The formation energies and levels are from single points in our DFT code with r²SCAN, at the same k-point, on the structures that VASP relaxed: the perfect cell's and the defect's at charges of +2 and 0, and also as the trapped hole distorts it. The elements' energies are our DFT code's too, as the chemical potentials are. The structures, the spins, the orbitals that decide which states count, the changes in the larger supercell and the relaxation that follows a capture are VASP's. So are r²SCAN's own gap and band edges above, and the energy by which the perfect crystal traps a carrier, which therefore compares only roughly with the energies here.", "With r²SCAN, VASP also relaxed the states that are stable or nearly so in a larger supercell, of 144 atoms whose images lie 13.7 Å apart, and corrected them likewise. That changed their energies by 0.00 eV at +1 with the hole trapped and 0.00 eV at 0. The results include those changes, while the structures, the relaxation that follows a capture and any other state's energy are the first cell's. Counting from the valence-band top, the first cell alone gave (+1/0) at 0.34 eV. Not all of that is settled.", "At a charge of 0, it has 6 O at 2.09 Å, where Zr had 6 O at 2.10 Å. At a charge of +1 the defect has the localised hole. 71% of its orbital is on one O. The O's 2 bonds to Hf, of 2.09 Å, lengthen by 0.12 Å, and its bond to Zr, of 2.11 Å, lengthens by 0.16 Å.", "At a charge of +2 it or the atoms near it can rearrange, but the best such structure that was found misses being stable by 0.24 eV where it comes nearest: it has 6 O at 1.97 to 2.20 Å, where Zr had 6 O at 2.10 Å, and lies 0.3 Å off the site, and one O atom has moved 1.0 Å off its site.", "These energies put the crystal 52 meV per atom above its competing phases of other formulas, so it is taken as level with them, which narrows the chemical potentials' range or fixes them.", "The following capture's numbers are only for information, and aren't settled, since the energy of one of its two charges isn't. At a charge of +1 the defect can capture an electron from the conduction-band bottom, which frees 4.96 eV. The atoms then move, by 3.2 amu^½ Å in mass-weighted distance, and give 1.19 eV to phonons, so the emission peaks at 3.77 eV. Of that relaxation, 0.36 eV is the correction for the cell's size, mostly for the ions' polarisation beyond it. The motion and its forces are only those within the cell. By the forces that set off that motion, the phonons' mean energy is 50 meV, and so the Huang–Rhys factor is 24. That makes the band 0.57 eV wide at half its height in the cold, and 0.66 eV at 300 K. The two states' parabolas cross 3.0 eV up, which is the classical barrier to capture without light. Any error in HSE06's gap passes into these energies.", "A hole traps itself beside it by 0.33 eV, and in the perfect crystal by 0.34 eV, both by VASP, so the defect hardly binds it, and the energy and levels at a charge of +1 aren't counted.", "These numbers aren't settled, and are only for information. With the Fermi level at the valence-band top, the formation energy came out at −0.17 eV at a charge of +2 and −0.41 eV at +1. A localised carrier's energy is from an orbital of the distorted cell without it, and moves with its band edge from r²SCAN to HSE06. Counted from the valence-band top, the runs put the level (+1/0) at 0.34 eV.", "O₂ is taken as no richer than at 1000 K and 1 bar, and all else is at 0 K. No growth is in equilibrium with so unstable a crystal. Its own atoms' chemical potentials are on average 0.05 eV higher than those that are used, and one element's may be several times that, which would shift the formation energies, but not the levels. When neutral it costs about nothing, so it mixes freely with the host.", "The remaining notes are on the crystal's structure and ground state.", "Another structure of this formula, one from the Materials Project in space group I4_1md, lies 15 meV per atom below the crystal."]}, "run_times": {"this_property": ["Our DFT code, r²SCAN single point, 5 runs: from 6 s (6 atoms, 128 k-points) to 48 s (72 atoms, 1 k-point) on 4 vCPUs, summing to 2.1 min.", "Our DFT code, HSE06 single point (6 atoms, 64 k-points): 6 s on 16 vCPUs (AMD EPYC).", "Our DFT code, r²SCAN single point with band energies, 2 runs (6 atoms, 216 k-points): 4 s (bands at 4 k-points) and 17 s (bands at 22 k-points) on 4 vCPUs.", "Our DFT code, r²SCAN DFPT Γ-point phonons, permittivity and Born charges with their ground state (6 atoms, 128 k-points, 128-point k-mesh for the density and further k-points of its own for the field's response): 28 s on 4 vCPUs (AMD EPYC).", "pydefect, finite-size charge corrections, 24 runs: 2 to 5 s each on 4 vCPUs, summing to 55 s.", "Its runs, timed or not, include those on the perfect crystal, and any on an element, but not those behind its hull of competing phases."]}}